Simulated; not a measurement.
{"formula": "Cs3Cu2SnBr9", "space_group": "P-3m1", "property": "plasma frequency and Fermi velocity", "method": {"name": "r²SCAN+rVV10", "program": "The DFT code and BoltzTraP2 26.3.1", "known_error": "In our tests on 28 metals, its plasma frequencies missed the measured ones by 13% in the median and were mostly too high, most of all in the magnets Fe and FeSn, at 1.7 and 2.6 times the measured."}, "notes": ["BoltzTraP2 interpolated the bands from 131 irreducible k-points. The sums over the Fermi surface are at 300 K, without spin–orbit coupling. The plasma frequency is Drude's, unscreened. All electrons are taken to have one mean free path λ, which isn't calculated. Correlations that make electrons heavier are left out.", "These are the figures of the magnetic order that is given, and can change much with that order.", "The remaining notes are on the crystal's structure and ground state.", "r²SCAN binds monovalent Cu in halides too weakly against divalent Cu and the metal, by 0.3 to 0.5 eV for each Cu atom in our tests against measurement. So it makes the real CuCl, CuBr and CuI unstable, and halides with less Cu too stable.", "Without a U, r²SCAN+rVV10 can turn an insulating oxide or halide with moments into a metal.", "r²SCAN+rVV10 can give a metal moments that are too large, or that the real one lacks, and can choose the wrong order."], "caution": "The crystal's structure or ground state is in some doubt; see the notes after the results.", "structure": {"cell": {"a": 7.514, "c": 9.227}, "sites": [["Cs", "1a", 0, 0, 0], ["Cs", "2d", "1/3", "2/3", 0.3246], ["Cu", "2d", "1/3", "2/3", 0.8571], ["Sn", "1b", 0, 0, 0.5], ["Br", "3e", 0.5, 0, 0], ["Br", "6i", 0.1716, 0.8284, 0.6707]], "relaxed_in": "r²SCAN+rVV10", "starting_structure": "a calculated one from the Alexandria database"}, "values": {"plasma_frequency_eV": 1.64, "rms_fermi_velocity_1e5_m_per_s": 3.37, "resistivity_times_mean_free_path_1e-16_ohm_m2": 70.1, "lowest_plasma_frequency_eV": 1.34, "highest_plasma_frequency_eV": 1.77, "resistivity_times_mean_free_path_along_best_axis_1e-16_ohm_m2": 63.5, "resistivity_times_mean_free_path_along_worst_axis_1e-16_ohm_m2": 88.6, "spin_polarisation_of_current_percent": -12}, "ground_state": {"method": "r²SCAN+rVV10", "program": "dft", "energy_above_hull_meV_per_atom": 30, "magnetic_order": "ferromagnetic", "kind_of_order_is_decided_in_this_method": false}, "notes_on_the_results": {"notes": ["The plasma frequency is 1.77 eV in the ab plane and 1.34 along c, with a root mean square of 1.64.", "The resistivity times λ is 63.5 × 10⁻¹⁶ Ω m² in the ab plane and 88.6 along c, with a harmonic mean of 70.1.", "The mean plasma frequency is 1.09 eV for the majority spin and 1.22 eV for the minority spin, which add in squares. In these sums the two spins have 0.03 and 0.24 states per eV and atom, with root-mean-square velocities of 6.31 and 2.70 × 10⁵ m/s. With one relaxation time, the current's spin polarisation is 12%, in favour of the minority spin.", "The remaining notes are on the crystal's structure and ground state.", "The magnetic order is undecided, since the lowest states are too close to rank with confidence.", "The ground state's Fermi level lies about 1.2 eV below a gap of about 0.9 eV, with 2 holes between them for every 15 atoms."]}, "run_times": {"this_property": ["r²SCAN+rVV10 single point with band energies, 5 runs (15 atoms, 288 k-points, spin-polarised): from 19 s (bands at 24 k-points) to 84 s (bands at 320 k-points) on 16 vCPUs, summing to 4.0 min.", "BoltzTraP2, band interpolation and Boltzmann transport, 3 runs (15 atoms, 6 bands): from 3 s (24 irreducible k-points) to 4 s (131 irreducible k-points) on 4 vCPUs (AMD EPYC), summing to 10 s.", "Together these used 65 vCPU-minutes."]}}